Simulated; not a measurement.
{"material": "amorphous Ho₂O₃ on GaN", "family": "amorphous insulators on GaN and silicon carbide", "design": {"channel": "GaN", "host": "Ho", "guest": null, "share": 0.1, "nitrogen": 0}, "what": "one periodic stack of partly crystallised Ho₂O₃ and GaN(0001), with two interfaces", "formula": "Ga120Ho40H18N120O69", "method": "Quenched from the melt with the learned potential PET-MAD, and partly relaxed in r²SCAN (our DFT code) with the channel's inner planes held. The barriers use this stack's line-up, HSE06 edges for the channel, and dielectric-dependent PBE0 edges for the vibrating glass. The channel is two mirrored halves, whose backs are capped with hydrogen and face each other across a gap.", "check_against_measurements": {"summary": "Barriers for holes were compared with 18 photoemission values from three groups, mostly of simple oxides on GaN. A change of insulator within one group's values was 0.63 eV off, against 1.03 eV for predicting no change, but among the metal oxides alone it was hardly better than predicting no change. Barriers for electrons failed the same check (1.6 eV off, no better than no change), and oxynitrides, the interface's own dipole and the other properties are unchecked.", "properties": {"barrier for holes": {"bar": "missed, with an error in a change of 0.63 eV, where 0.5 was allowed and predicting no change gives 1.03", "least_change_taken_as_resolved": "0.65 eV"}}, "failed": {"barrier for electrons": "an error in a change of 1.63 eV, against a bar of 0.50 and 1.60 for predicting no change"}}, "known_limit": "Against 12 measured cases on GaN and SiC, ten of this method's conduction edges were within about 0.8 eV, as often high as low. MgO's was about 3 eV too low, and that of an oxide of Al and Ti 1.5 eV too high. So a change in the barrier for electrons between insulators was no better than predicting none. Where our DFT code holds a lanthanide's 4f shell in the core, it uses pslibrary's PAW files with an added f projector. That projector was set by agreement with VASP, so a repeat in VASP isn't wholly independent.", "caveats": ["The learned potential treated Ho as Y. DFT has Ho with its 4f shell in the core, so the edges leave out any 4f levels.", "By our own rule, a cell is partly crystallised if its cations' strongest Bragg peak is over half a perfect crystal's. Glassy ones have 0.15 to 0.4 of it, and some lie between.", "The hybrid's gaps of these glasses can miss those of real films by about 2 eV either way. Silica's is 9.9 eV against a measured 8.9 (Afanas'ev and Stesmans, 2000), and MgO's barriers on GaN are 2.3 eV for holes and 0.1 for electrons, against a measured 1.2 and 2.8 (Supardan and colleagues, 2019)."], "quench_ps": 13.8, "partly_crystallised": true, "strongest_bragg_peak_of_the_cations": 0.58, "barriers_ev": {"electrons": 0.579, "holes": 1.511}, "r2scan_gap_at_one_k_point_ev": 2.259, "largest_force_left_ev_angstrom": 0.087, "structure_from_learned_potential": {"lattice_angstrom": [[9.567, 5.524, 0.0], [-9.567, 5.524, 0.0], [0.0, 0.0, 45.724]], "sites_fractional": [["Ga", 0.0056, 0.5021, 0.6142], ["Ga", 0.1631, 0.8354, 0.6131], ["Ga", 0.9995, 0.0033, 0.6127], ["Ga", 0.1699, 0.334, 0.6123], ["Ga", 0.3366, 0.6713, 0.615], ["Ga", 0.3341, 0.1657, 0.6169], ["Ga", 0.5021, 0.5023, 0.6153], ["Ga", 0.6718, 0.8356, 0.6121], ["Ga", 0.4974, 0.9972, 0.6165], ["Ga", 0.6684, 0.3315, 0.6145], ["Ga", 0.8332, 0.6626, 0.612], ["Ga", 0.8335, 0.1685, 0.6119], ["N", 0.17, 0.6704, 0.6002], ["N", 0.3338, 0.0014, 0.6007], ["N", 0.1706, 0.1665, 0.5999], ["N", 0.3368, 0.5047, 0.6003], ["N", 0.5021, 0.8353, 0.6004], ["N", 0.5002, 0.3331, 0.6016], ["N", 0.6672, 0.6658, 0.5991], ["N", 0.8352, 0.0032, 0.5984], ["N", 0.6619, 0.1634, 0.6], ["N", 0.8355, 0.4953, 0.5995], ["N", 0.9969, 0.8347, 0.599], ["N", 0.0032, 0.3346, 0.5991], ["Ga", 0.1673, 0.6671, 0.5572], ["Ga", 0.334, 0.0009, 0.5578], ["Ga", 0.1679, 0.1664, 0.5571], ["Ga", 0.3345, 0.5014, 0.5573], ["Ga", 0.4998, 0.834, 0.5574], ["Ga", 0.4997, 0.3331, 0.558], ["Ga", 0.6663, 0.6661, 0.5567], ["Ga", 0.8338, 0.0004, 0.5562], ["Ga", 0.6651, 0.1658, 0.5573], ["Ga", 0.8336, 0.4987, 0.5569], ["Ga", 0.9997, 0.8336, 0.5566], ["Ga", 0.0005, 0.3337, 0.5567], ["N", 0.0, 0.5, 0.5428], ["N", 0.1667, 0.8333, 0.5428], ["N", 0.0, 0.0, 0.5428], ["N", 0.1667, 0.3333, 0.5428], ["N", 0.3333, 0.6667, 0.5428], ["N", 0.3333, 0.1667, 0.5428], ["N", 0.5, 0.5, 0.5428], ["N", 0.6667, 0.8333, 0.5428], ["N", 0.5, 0.0, 0.5428], ["N", 0.6667, 0.3333, 0.5428], ["N", 0.8333, 0.6667, 0.5428], ["N", 0.8333, 0.1667, 0.5428], ["Ga", 0.0, 0.5, 0.5], ["Ga", 0.1667, 0.8333, 0.5], ["Ga", 0.0, 0.0, 0.5], ["Ga", 0.1667, 0.3333, 0.5], ["Ga", 0.3333, 0.6667, 0.5], ["Ga", 0.3333, 0.1667, 0.5], ["Ga", 0.5, 0.5, 0.5], ["Ga", 0.6667, 0.8333, 0.5], ["Ga", 0.5, 0.0, 0.5], ["Ga", 0.6667, 0.3333, 0.5], ["Ga", 0.8333, 0.6667, 0.5], ["Ga", 0.8333, 0.1667, 0.5], ["N", 0.1667, 0.6667, 0.486], ["N", 0.3333, 1.0, 0.486], ["N", 0.1667, 0.1667, 0.486], ["N", 0.3333, 0.5, 0.486], ["N", 0.5, 0.8333, 0.486], ["N", 0.5, 0.3333, 0.486], ["N", 0.6667, 0.6667, 0.486], ["N", 0.8333, 1.0, 0.486], ["N", 0.6667, 0.1667, 0.486], ["N", 0.8333, 0.5, 0.486], ["N", 0.0, 0.8333, 0.486], ["N", 1.0, 0.3333, 0.486], ["Ga", 0.1667, 0.6667, 0.4432], ["Ga", 0.3333, 1.0, 0.4432], ["Ga", 0.1667, 0.1667, 0.4432], ["Ga", 0.3333, 0.5, 0.4432], ["Ga", 0.5, 0.8333, 0.4432], ["Ga", 0.5, 0.3333, 0.4432], ["Ga", 0.6667, 0.6667, 0.4432], ["Ga", 0.8333, 1.0, 0.4432], ["Ga", 0.6667, 0.1667, 0.4432], ["Ga", 0.8333, 0.5, 0.4432], ["Ga", 0.0, 0.8333, 0.4432], ["Ga", 1.0, 0.3333, 0.4432], ["N", 0.0, 0.5, 0.4292], ["N", 0.1667, 0.8333, 0.4292], ["N", 0.0, 0.0, 0.4292], ["N", 0.1667, 0.3333, 0.4292], ["N", 0.3333, 0.6667, 0.4292], ["N", 0.3333, 0.1667, 0.4292], ["N", 0.5, 0.5, 0.4292], ["N", 0.6667, 0.8333, 0.4292], ["N", 0.5, 0.0, 0.4292], ["N", 0.6667, 0.3333, 0.4292], ["N", 0.8333, 0.6667, 0.4292], ["N", 0.8333, 0.1667, 0.4292], ["Ga", 0.0, 0.5, 0.3864], ["Ga", 0.1667, 0.8333, 0.3864], ["Ga", 0.0, 0.0, 0.3864], ["Ga", 0.1667, 0.3333, 0.3864], ["Ga", 0.3333, 0.6667, 0.3864], ["Ga", 0.3333, 0.1667, 0.3864], ["Ga", 0.5, 0.5, 0.3864], ["Ga", 0.6667, 0.8333, 0.3864], ["Ga", 0.5, 0.0, 0.3864], ["Ga", 0.6667, 0.3333, 0.3864], ["Ga", 0.8333, 0.6667, 0.3864], ["Ga", 0.8333, 0.1667, 0.3864], ["N", 0.1667, 0.6667, 0.3724], ["N", 0.3333, 1.0, 0.3724], ["N", 0.1667, 0.1667, 0.3724], ["N", 0.3333, 0.5, 0.3724], ["N", 0.5, 0.8333, 0.3724], ["N", 0.5, 0.3333, 0.3724], ["N", 0.6667, 0.6667, 0.3724], ["N", 0.8333, 1.0, 0.3724], ["N", 0.6667, 0.1667, 0.3724], ["N", 0.8333, 0.5, 0.3724], ["N", 0.0, 0.8333, 0.3724], ["N", 1.0, 0.3333, 0.3724], ["H", 0.3333, 1.0, 0.3501], ["H", 0.1667, 0.1667, 0.3501], ["H", 0.3333, 0.5, 0.3501], ["H", 0.5, 0.8333, 0.3501], ["H", 0.6667, 0.6667, 0.3501], ["H", 0.6667, 0.1667, 0.3501], ["H", 0.8333, 0.5, 0.3501], ["H", 0.0, 0.8333, 0.3501], ["H", 1.0, 0.3333, 0.3501], ["Ga", 0.9992, 0.5038, 0.0099], ["Ga", 0.1652, 0.8339, 0.0006], ["Ga", 0.9939, 0.0061, 0.9993], ["Ga", 0.1653, 0.3383, 0.9981], ["Ga", 0.3379, 0.665, 0.9987], ["Ga", 0.3292, 0.1657, 0.0002], ["Ga", 0.4997, 0.4991, 0.9978], ["Ga", 0.6645, 0.8345, 0.9987], ["Ga", 0.4971, 0.9962, 0.0002], ["Ga", 0.664, 0.3327, 0.0006], ["Ga", 0.8367, 0.6745, 0.9978], ["Ga", 0.8323, 0.1756, 0.9998], ["N", 0.1706, 0.6685, 0.0143], ["N", 0.3316, 0.0004, 0.0144], ["N", 0.1633, 0.1708, 0.0134], ["N", 0.3341, 0.4987, 0.0135], ["N", 0.4989, 0.8314, 0.0144], ["N", 0.497, 0.3332, 0.0138], ["N", 0.6661, 0.6673, 0.0127], ["N", 0.8284, 0.0048, 0.0135], ["N", 0.6636, 0.1666, 0.0144], ["N", 0.8311, 0.5034, 0.0145], ["N", 0.9998, 0.8398, 0.0137], ["N", 0.0008, 0.3366, 0.0152], ["Ga", 0.1704, 0.6696, 0.0578], ["Ga", 0.3338, 0.0007, 0.0567], ["Ga", 0.1662, 0.167, 0.0562], ["Ga", 0.3339, 0.4997, 0.056], ["Ga", 0.5005, 0.8331, 0.0566], ["Ga", 0.4989, 0.3336, 0.0564], ["Ga", 0.6661, 0.6666, 0.0557], ["Ga", 0.8323, 1.0, 0.0563], ["Ga", 0.6661, 0.1662, 0.0567], ["Ga", 0.8304, 0.5006, 0.0577], ["Ga", 0.9996, 0.8343, 0.0563], ["Ga", 0.0005, 0.3312, 0.058], ["N", 0.0, 0.5, 0.0708], ["N", 0.1667, 0.8333, 0.0708], ["N", 0.0, 0.0, 0.0708], ["N", 0.1667, 0.3333, 0.0708], ["N", 0.3333, 0.6667, 0.0708], ["N", 0.3333, 0.1667, 0.0708], ["N", 0.5, 0.5, 0.0708], ["N", 0.6667, 0.8333, 0.0708], ["N", 0.5, 0.0, 0.0708], ["N", 0.6667, 0.3333, 0.0708], ["N", 0.8333, 0.6667, 0.0708], ["N", 0.8333, 0.1667, 0.0708], ["Ga", 0.0, 0.5, 0.1136], ["Ga", 0.1667, 0.8333, 0.1136], ["Ga", 0.0, 0.0, 0.1136], ["Ga", 0.1667, 0.3333, 0.1136], ["Ga", 0.3333, 0.6667, 0.1136], ["Ga", 0.3333, 0.1667, 0.1136], ["Ga", 0.5, 0.5, 0.1136], ["Ga", 0.6667, 0.8333, 0.1136], ["Ga", 0.5, 0.0, 0.1136], ["Ga", 0.6667, 0.3333, 0.1136], ["Ga", 0.8333, 0.6667, 0.1136], ["Ga", 0.8333, 0.1667, 0.1136], ["N", 0.1667, 0.6667, 0.1276], ["N", 0.3333, 1.0, 0.1276], ["N", 0.1667, 0.1667, 0.1276], ["N", 0.3333, 0.5, 0.1276], ["N", 0.5, 0.8333, 0.1276], ["N", 0.5, 0.3333, 0.1276], ["N", 0.6667, 0.6667, 0.1276], ["N", 0.8333, 1.0, 0.1276], ["N", 0.6667, 0.1667, 0.1276], ["N", 0.8333, 0.5, 0.1276], ["N", 0.0, 0.8333, 0.1276], ["N", 1.0, 0.3333, 0.1276], ["Ga", 0.1667, 0.6667, 0.1704], ["Ga", 0.3333, 1.0, 0.1704], ["Ga", 0.1667, 0.1667, 0.1704], ["Ga", 0.3333, 0.5, 0.1704], ["Ga", 0.5, 0.8333, 0.1704], ["Ga", 0.5, 0.3333, 0.1704], ["Ga", 0.6667, 0.6667, 0.1704], ["Ga", 0.8333, 1.0, 0.1704], ["Ga", 0.6667, 0.1667, 0.1704], ["Ga", 0.8333, 0.5, 0.1704], ["Ga", 0.0, 0.8333, 0.1704], ["Ga", 1.0, 0.3333, 0.1704], ["N", 0.0, 0.5, 0.1844], ["N", 0.1667, 0.8333, 0.1844], ["N", 0.0, 0.0, 0.1844], ["N", 0.1667, 0.3333, 0.1844], ["N", 0.3333, 0.6667, 0.1844], ["N", 0.3333, 0.1667, 0.1844], ["N", 0.5, 0.5, 0.1844], ["N", 0.6667, 0.8333, 0.1844], ["N", 0.5, 0.0, 0.1844], ["N", 0.6667, 0.3333, 0.1844], ["N", 0.8333, 0.6667, 0.1844], ["N", 0.8333, 0.1667, 0.1844], ["Ga", 0.0, 0.5, 0.2272], ["Ga", 0.1667, 0.8333, 0.2272], ["Ga", 0.0, 0.0, 0.2272], ["Ga", 0.1667, 0.3333, 0.2272], ["Ga", 0.3333, 0.6667, 0.2272], ["Ga", 0.3333, 0.1667, 0.2272], ["Ga", 0.5, 0.5, 0.2272], ["Ga", 0.6667, 0.8333, 0.2272], ["Ga", 0.5, 0.0, 0.2272], ["Ga", 0.6667, 0.3333, 0.2272], ["Ga", 0.8333, 0.6667, 0.2272], ["Ga", 0.8333, 0.1667, 0.2272], ["N", 0.1667, 0.6667, 0.2412], ["N", 0.3333, 1.0, 0.2412], ["N", 0.1667, 0.1667, 0.2412], ["N", 0.3333, 0.5, 0.2412], ["N", 0.5, 0.8333, 0.2412], ["N", 0.5, 0.3333, 0.2412], ["N", 0.6667, 0.6667, 0.2412], ["N", 0.8333, 1.0, 0.2412], ["N", 0.6667, 0.1667, 0.2412], ["N", 0.8333, 0.5, 0.2412], ["N", 0.0, 0.8333, 0.2412], ["N", 1.0, 0.3333, 0.2412], ["H", 0.3333, 1.0, 0.2635], ["H", 0.1667, 0.1667, 0.2635], ["H", 0.3333, 0.5, 0.2635], ["H", 0.5, 0.8333, 0.2635], ["H", 0.6667, 0.6667, 0.2635], ["H", 0.6667, 0.1667, 0.2635], ["H", 0.8333, 0.5, 0.2635], ["H", 0.0, 0.8333, 0.2635], ["H", 1.0, 0.3333, 0.2635], ["O", 0.4872, 0.9804, 0.9607], ["O", 0.813, 0.9612, 0.8899], ["Ho", 0.7441, 0.7754, 0.8598], ["Ho", 0.3002, 0.6268, 0.7491], ["Ho", 0.0027, 0.1812, 0.7421], ["Ho", 0.1932, 0.49, 0.6804], ["O", 0.8523, 0.4792, 0.9047], ["O", 0.1495, 0.34, 0.8425], ["Ho", 0.0035, 0.1529, 0.8699], ["Ho", 0.7805, 0.3181, 0.8695], ["Ho", 0.7979, 0.0172, 0.6815], ["O", 0.8399, 0.4983, 0.7749], ["O", 0.3517, 0.6618, 0.9589], ["O", 0.6622, 0.6276, 0.8967], ["O", 0.6721, 0.3248, 0.6562], ["O", 0.3062, 0.464, 0.7805], ["O", 0.1428, 0.6249, 0.9058], ["O", 0.1372, 0.8719, 0.8568], ["O", 0.159, 0.1258, 0.9007], ["Ho", 0.8622, 0.343, 0.6809], ["Ho", 0.2175, 0.5202, 0.8741], ["O", 0.0307, 0.4965, 0.6541], ["O", 0.2933, 0.6266, 0.8325], ["Ho", 0.5001, 0.4269, 0.8677], ["Ho", 0.5998, 0.9738, 0.8705], ["Ho", 0.9992, 0.6414, 0.7423], ["O", 0.4711, 0.983, 0.6572], ["O", 0.4976, 0.4898, 0.9567], ["O", 0.8387, 0.4817, 0.713], ["O", 0.6816, 0.1389, 0.9047], ["O", 0.0213, 0.2912, 0.7025], ["O", 0.6531, 0.8786, 0.8308], ["Ho", 0.7098, 0.5379, 0.8047], ["Ho", 0.2973, 0.3171, 0.9316], ["Ho", 0.0015, 0.4155, 0.9348], ["O", 0.5393, 0.3404, 0.7159], ["O", 0.8374, 0.6424, 0.6515], ["O", 0.7423, 0.6994, 0.7036], ["Ho", 0.9571, 0.8233, 0.6775], ["Ho", 0.7032, 0.5086, 0.9323], ["O", 0.6631, 0.3347, 0.9609], ["O", 0.9813, 0.0206, 0.959], ["O", 0.0225, 0.3202, 0.8985], ["O", 0.3465, 0.6822, 0.6572], ["O", 0.6266, 0.8688, 0.7125], ["Ho", 0.1641, 0.174, 0.6806], ["Ho", 0.8047, 0.0327, 0.9354], ["O", 0.1348, 0.6234, 0.7741], ["O", 0.8164, 0.1645, 0.8487], ["Ho", 0.5347, 0.6947, 0.681], ["O", 0.6685, 0.8421, 0.9581], ["O", 0.6229, 0.6354, 0.7712], ["O", 0.5366, 0.3445, 0.779], ["Ho", 0.5803, 0.9886, 0.744], ["Ho", 0.0042, 0.6582, 0.8741], ["O", 0.9568, 0.0012, 0.7115], ["Ho", 0.3144, 0.8026, 0.9322], ["O", 0.6908, 0.8468, 0.6522], ["O", 0.1566, 0.3614, 0.9583], ["O", 0.1929, 0.3335, 0.6523], ["Ho", 0.6928, 0.3287, 0.7481], ["Ho", 0.5274, 0.1551, 0.9335], ["Ho", 0.6774, 0.5022, 0.6815], ["O", 0.4628, 0.8031, 0.7702], ["Ho", 0.0944, 0.4774, 0.8091], ["O", 0.254, 0.0565, 0.7921], ["O", 0.3646, 0.4797, 0.8978], ["O", 0.8481, 0.6715, 0.9586], ["Ho", 0.205, 0.0006, 0.7449], ["Ho", 0.5205, 0.672, 0.9287], ["O", 0.4831, 0.0636, 0.8514], ["O", 0.3888, 0.9973, 0.7216], ["O", 0.3751, 0.5331, 0.7139], ["O", 0.6993, 0.1748, 0.7126], ["Ho", 0.4386, 0.421, 0.7469], ["O", 0.9985, 0.0443, 0.8252], ["O", 0.3097, 0.1537, 0.9596], ["O", 0.5769, 0.5933, 0.8352], ["O", 0.3322, 0.161, 0.6589], ["O", 0.2193, 0.2045, 0.736], ["O", 0.139, 0.8378, 0.6528], ["O", 0.4925, 0.3019, 0.9054], ["Ho", 0.2725, 0.8259, 0.6835], ["O", 0.5204, 0.52, 0.6556], ["O", 0.0096, 0.2626, 0.7867], ["O", 0.3185, 0.9868, 0.9135], ["O", 0.8716, 0.7051, 0.8368], ["Ho", 0.4829, 0.6865, 0.8076], ["O", 0.9841, 0.8291, 0.7662], ["Ho", 0.5045, 0.1567, 0.6844], ["Ho", 0.3025, 0.0685, 0.8727], ["Ho", 0.7789, 0.813, 0.7441], ["O", 0.3522, 0.2428, 0.8401], ["O", 0.9904, 0.4939, 0.8489], ["Ho", 0.2054, 0.2485, 0.8077], ["O", 0.1802, 0.6373, 0.7126], ["O", 0.1598, 0.8176, 0.9609], ["O", 0.8246, 0.1731, 0.6517], ["O", 0.9942, 0.0155, 0.6539], ["O", 0.7978, 0.0103, 0.7602], ["O", 0.1001, 0.8342, 0.7119], ["O", 0.47, 0.7968, 0.8995], ["Ho", 0.129, 0.9729, 0.9382], ["Ho", 0.0522, 0.8861, 0.8136], ["O", 0.6514, 0.3711, 0.8401], ["Ho", 0.4909, 0.1774, 0.8117], ["Ho", 0.803, 0.0843, 0.8051], ["O", 0.6437, 0.1454, 0.7819], ["O", 0.8537, 0.2192, 0.9604]]}, "structure_after_r2scan": {"lattice_angstrom": [[9.567, 5.524, 0.0], [-9.567, 5.524, 0.0], [0.0, 0.0, 45.724]], "sites_fractional": [["Ga", 0.0051, 0.4995, 0.6148], ["Ga", 0.1633, 0.8336, 0.6137], ["Ga", 0.9994, 0.0012, 0.613], ["Ga", 0.1697, 0.3323, 0.6129], ["Ga", 0.3365, 0.6694, 0.6154], ["Ga", 0.3341, 0.164, 0.617], ["Ga", 0.503, 0.501, 0.6156], ["Ga", 0.671, 0.8334, 0.6122], ["Ga", 0.4966, 0.9957, 0.6167], ["Ga", 0.6684, 0.33, 0.6148], ["Ga", 0.8332, 0.6611, 0.6123], ["Ga", 0.8329, 0.1664, 0.6125], ["N", 0.1697, 0.6682, 0.6006], ["N", 0.3333, 0.9999, 0.6008], ["N", 0.1704, 0.165, 0.6002], ["N", 0.3369, 0.503, 0.6007], ["N", 0.5015, 0.8337, 0.6006], ["N", 0.5005, 0.3318, 0.6018], ["N", 0.6675, 0.6645, 0.5992], ["N", 0.8352, 0.0015, 0.5987], ["N", 0.662, 0.162, 0.6003], ["N", 0.8356, 0.4938, 0.5998], ["N", 0.9974, 0.8332, 0.5993], ["N", 0.0028, 0.3324, 0.5995], ["Ga", 0.1672, 0.6668, 0.5575], ["Ga", 0.3339, 0.0007, 0.5578], ["Ga", 0.1678, 0.1663, 0.5572], ["Ga", 0.3345, 0.5012, 0.5575], ["Ga", 0.4997, 0.8338, 0.5575], ["Ga", 0.4998, 0.3329, 0.5581], ["Ga", 0.6664, 0.666, 0.5569], ["Ga", 0.8338, 0.0004, 0.5564], ["Ga", 0.6651, 0.1657, 0.5575], ["Ga", 0.8337, 0.4985, 0.5571], ["Ga", 0.9997, 0.8335, 0.5568], ["Ga", 0.0005, 0.3335, 0.557], ["N", 0.0, 0.5, 0.5428], ["N", 0.1667, 0.8333, 0.5428], ["N", 0.0, 0.0, 0.5428], ["N", 0.1667, 0.3333, 0.5428], ["N", 0.3333, 0.6667, 0.5428], ["N", 0.3333, 0.1667, 0.5428], ["N", 0.5, 0.5, 0.5428], ["N", 0.6667, 0.8333, 0.5428], ["N", 0.5, 0.0, 0.5428], ["N", 0.6667, 0.3333, 0.5428], ["N", 0.8333, 0.6667, 0.5428], ["N", 0.8333, 0.1667, 0.5428], ["Ga", 0.0, 0.5, 0.5], ["Ga", 0.1667, 0.8333, 0.5], ["Ga", 0.0, 0.0, 0.5], ["Ga", 0.1667, 0.3333, 0.5], ["Ga", 0.3333, 0.6667, 0.5], ["Ga", 0.3333, 0.1667, 0.5], ["Ga", 0.5, 0.5, 0.5], ["Ga", 0.6667, 0.8333, 0.5], ["Ga", 0.5, 0.0, 0.5], ["Ga", 0.6667, 0.3333, 0.5], ["Ga", 0.8333, 0.6667, 0.5], ["Ga", 0.8333, 0.1667, 0.5], ["N", 0.1667, 0.6667, 0.486], ["N", 0.3333, 1.0, 0.486], ["N", 0.1667, 0.1667, 0.486], ["N", 0.3333, 0.5, 0.486], ["N", 0.5, 0.8333, 0.486], ["N", 0.5, 0.3333, 0.486], ["N", 0.6667, 0.6667, 0.486], ["N", 0.8333, 1.0, 0.486], ["N", 0.6667, 0.1667, 0.486], ["N", 0.8333, 0.5, 0.486], ["N", 0.0, 0.8333, 0.486], ["N", 1.0, 0.3333, 0.486], ["Ga", 0.1667, 0.6667, 0.4432], ["Ga", 0.3333, 1.0, 0.4432], ["Ga", 0.1667, 0.1667, 0.4432], ["Ga", 0.3333, 0.5, 0.4432], ["Ga", 0.5, 0.8333, 0.4432], ["Ga", 0.5, 0.3333, 0.4432], ["Ga", 0.6667, 0.6667, 0.4432], ["Ga", 0.8333, 1.0, 0.4432], ["Ga", 0.6667, 0.1667, 0.4432], ["Ga", 0.8333, 0.5, 0.4432], ["Ga", 0.0, 0.8333, 0.4432], ["Ga", 1.0, 0.3333, 0.4432], ["N", 0.0, 0.5, 0.4292], ["N", 0.1667, 0.8333, 0.4292], ["N", 0.0, 0.0, 0.4292], ["N", 0.1667, 0.3333, 0.4292], ["N", 0.3333, 0.6667, 0.4292], ["N", 0.3333, 0.1667, 0.4292], ["N", 0.5, 0.5, 0.4292], ["N", 0.6667, 0.8333, 0.4292], ["N", 0.5, 0.0, 0.4292], ["N", 0.6667, 0.3333, 0.4292], ["N", 0.8333, 0.6667, 0.4292], ["N", 0.8333, 0.1667, 0.4292], ["Ga", 0.0, 0.5, 0.3864], ["Ga", 0.1667, 0.8333, 0.3864], ["Ga", 0.0, 0.0, 0.3864], ["Ga", 0.1667, 0.3333, 0.3864], ["Ga", 0.3333, 0.6667, 0.3864], ["Ga", 0.3333, 0.1667, 0.3864], ["Ga", 0.5, 0.5, 0.3864], ["Ga", 0.6667, 0.8333, 0.3864], ["Ga", 0.5, 0.0, 0.3864], ["Ga", 0.6667, 0.3333, 0.3864], ["Ga", 0.8333, 0.6667, 0.3864], ["Ga", 0.8333, 0.1667, 0.3864], ["N", 0.1667, 0.6667, 0.3724], ["N", 0.3333, 1.0, 0.3724], ["N", 0.1667, 0.1667, 0.3724], ["N", 0.3333, 0.5, 0.3724], ["N", 0.5, 0.8333, 0.3724], ["N", 0.5, 0.3333, 0.3724], ["N", 0.6667, 0.6667, 0.3724], ["N", 0.8333, 1.0, 0.3724], ["N", 0.6667, 0.1667, 0.3724], ["N", 0.8333, 0.5, 0.3724], ["N", 0.0, 0.8333, 0.3724], ["N", 1.0, 0.3333, 0.3724], ["H", 0.3333, 1.0, 0.3501], ["H", 0.1667, 0.1667, 0.3501], ["H", 0.3333, 0.5, 0.3501], ["H", 0.5, 0.8333, 0.3501], ["H", 0.6667, 0.6667, 0.3501], ["H", 0.6667, 0.1667, 0.3501], ["H", 0.8333, 0.5, 0.3501], ["H", 0.0, 0.8333, 0.3501], ["H", 1.0, 0.3333, 0.3501], ["Ga", 0.9996, 0.5034, 0.0091], ["Ga", 0.1656, 0.833, 0.9997], ["Ga", 0.9949, 0.004, 0.9987], ["Ga", 0.1661, 0.3379, 0.9973], ["Ga", 0.3392, 0.6649, 0.998], ["Ga", 0.3302, 0.1657, 0.9997], ["Ga", 0.5004, 0.4986, 0.9972], ["Ga", 0.6649, 0.8334, 0.9982], ["Ga", 0.4974, 0.9958, 0.9994], ["Ga", 0.6644, 0.3317, 0.9998], ["Ga", 0.8357, 0.6718, 0.9975], ["Ga", 0.8325, 0.1741, 0.999], ["N", 0.1714, 0.6682, 0.0137], ["N", 0.332, 0.0, 0.0139], ["N", 0.1638, 0.1701, 0.0129], ["N", 0.3346, 0.4983, 0.013], ["N", 0.4998, 0.8315, 0.014], ["N", 0.498, 0.333, 0.0133], ["N", 0.666, 0.6666, 0.0124], ["N", 0.8296, 0.0039, 0.013], ["N", 0.6643, 0.1659, 0.0138], ["N", 0.8311, 0.5018, 0.0142], ["N", 0.0, 0.8378, 0.0132], ["N", 0.0011, 0.3358, 0.0144], ["Ga", 0.1705, 0.6697, 0.0574], ["Ga", 0.3338, 0.0007, 0.0564], ["Ga", 0.1662, 0.1671, 0.0559], ["Ga", 0.3339, 0.4996, 0.0557], ["Ga", 0.5006, 0.8333, 0.0563], ["Ga", 0.4991, 0.3336, 0.0561], ["Ga", 0.6659, 0.6665, 0.0555], ["Ga", 0.8324, 0.9999, 0.056], ["Ga", 0.666, 0.1661, 0.0563], ["Ga", 0.8303, 0.5004, 0.0575], ["Ga", 0.9997, 0.8342, 0.056], ["Ga", 0.0005, 0.3311, 0.0575], ["N", 0.0, 0.5, 0.0708], ["N", 0.1667, 0.8333, 0.0708], ["N", 0.0, 0.0, 0.0708], ["N", 0.1667, 0.3333, 0.0708], ["N", 0.3333, 0.6667, 0.0708], ["N", 0.3333, 0.1667, 0.0708], ["N", 0.5, 0.5, 0.0708], ["N", 0.6667, 0.8333, 0.0708], ["N", 0.5, 0.0, 0.0708], ["N", 0.6667, 0.3333, 0.0708], ["N", 0.8333, 0.6667, 0.0708], ["N", 0.8333, 0.1667, 0.0708], ["Ga", 0.0, 0.5, 0.1136], ["Ga", 0.1667, 0.8333, 0.1136], ["Ga", 0.0, 0.0, 0.1136], ["Ga", 0.1667, 0.3333, 0.1136], ["Ga", 0.3333, 0.6667, 0.1136], ["Ga", 0.3333, 0.1667, 0.1136], ["Ga", 0.5, 0.5, 0.1136], ["Ga", 0.6667, 0.8333, 0.1136], ["Ga", 0.5, 0.0, 0.1136], ["Ga", 0.6667, 0.3333, 0.1136], ["Ga", 0.8333, 0.6667, 0.1136], ["Ga", 0.8333, 0.1667, 0.1136], ["N", 0.1667, 0.6667, 0.1276], ["N", 0.3333, 1.0, 0.1276], ["N", 0.1667, 0.1667, 0.1276], ["N", 0.3333, 0.5, 0.1276], ["N", 0.5, 0.8333, 0.1276], ["N", 0.5, 0.3333, 0.1276], ["N", 0.6667, 0.6667, 0.1276], ["N", 0.8333, 1.0, 0.1276], ["N", 0.6667, 0.1667, 0.1276], ["N", 0.8333, 0.5, 0.1276], ["N", 0.0, 0.8333, 0.1276], ["N", 1.0, 0.3333, 0.1276], ["Ga", 0.1667, 0.6667, 0.1704], ["Ga", 0.3333, 1.0, 0.1704], ["Ga", 0.1667, 0.1667, 0.1704], ["Ga", 0.3333, 0.5, 0.1704], ["Ga", 0.5, 0.8333, 0.1704], ["Ga", 0.5, 0.3333, 0.1704], ["Ga", 0.6667, 0.6667, 0.1704], ["Ga", 0.8333, 1.0, 0.1704], ["Ga", 0.6667, 0.1667, 0.1704], ["Ga", 0.8333, 0.5, 0.1704], ["Ga", 0.0, 0.8333, 0.1704], ["Ga", 1.0, 0.3333, 0.1704], ["N", 0.0, 0.5, 0.1844], ["N", 0.1667, 0.8333, 0.1844], ["N", 0.0, 0.0, 0.1844], ["N", 0.1667, 0.3333, 0.1844], ["N", 0.3333, 0.6667, 0.1844], ["N", 0.3333, 0.1667, 0.1844], ["N", 0.5, 0.5, 0.1844], ["N", 0.6667, 0.8333, 0.1844], ["N", 0.5, 0.0, 0.1844], ["N", 0.6667, 0.3333, 0.1844], ["N", 0.8333, 0.6667, 0.1844], ["N", 0.8333, 0.1667, 0.1844], ["Ga", 0.0, 0.5, 0.2272], ["Ga", 0.1667, 0.8333, 0.2272], ["Ga", 0.0, 0.0, 0.2272], ["Ga", 0.1667, 0.3333, 0.2272], ["Ga", 0.3333, 0.6667, 0.2272], ["Ga", 0.3333, 0.1667, 0.2272], ["Ga", 0.5, 0.5, 0.2272], ["Ga", 0.6667, 0.8333, 0.2272], ["Ga", 0.5, 0.0, 0.2272], ["Ga", 0.6667, 0.3333, 0.2272], ["Ga", 0.8333, 0.6667, 0.2272], ["Ga", 0.8333, 0.1667, 0.2272], ["N", 0.1667, 0.6667, 0.2412], ["N", 0.3333, 1.0, 0.2412], ["N", 0.1667, 0.1667, 0.2412], ["N", 0.3333, 0.5, 0.2412], ["N", 0.5, 0.8333, 0.2412], ["N", 0.5, 0.3333, 0.2412], ["N", 0.6667, 0.6667, 0.2412], ["N", 0.8333, 1.0, 0.2412], ["N", 0.6667, 0.1667, 0.2412], ["N", 0.8333, 0.5, 0.2412], ["N", 0.0, 0.8333, 0.2412], ["N", 1.0, 0.3333, 0.2412], ["H", 0.3333, 1.0, 0.2635], ["H", 0.1667, 0.1667, 0.2635], ["H", 0.3333, 0.5, 0.2635], ["H", 0.5, 0.8333, 0.2635], ["H", 0.6667, 0.6667, 0.2635], ["H", 0.6667, 0.1667, 0.2635], ["H", 0.8333, 0.5, 0.2635], ["H", 0.0, 0.8333, 0.2635], ["H", 1.0, 0.3333, 0.2635], ["O", 0.4868, 0.9794, 0.9598], ["O", 0.8132, 0.9582, 0.889], ["Ho", 0.7432, 0.77, 0.8593], ["Ho", 0.2987, 0.618, 0.7494], ["Ho", 0.0041, 0.1741, 0.7422], ["Ho", 0.1906, 0.4867, 0.6812], ["O", 0.8528, 0.4746, 0.9038], ["O", 0.1508, 0.3335, 0.8422], ["Ho", 0.0033, 0.1472, 0.8691], ["Ho", 0.7805, 0.315, 0.8684], ["Ho", 0.7992, 0.008, 0.6812], ["O", 0.8354, 0.4992, 0.7737], ["O", 0.3561, 0.6633, 0.9582], ["O", 0.6624, 0.6243, 0.8961], ["O", 0.6723, 0.3217, 0.6567], ["O", 0.3037, 0.4554, 0.7804], ["O", 0.1451, 0.6206, 0.9049], ["O", 0.1388, 0.8652, 0.8562], ["O", 0.1632, 0.1241, 0.8996], ["Ho", 0.8588, 0.3342, 0.6817], ["Ho", 0.2166, 0.5131, 0.8734], ["O", 0.0271, 0.4883, 0.6547], ["O", 0.2943, 0.618, 0.8317], ["Ho", 0.5004, 0.423, 0.8672], ["Ho", 0.605, 0.9738, 0.8701], ["Ho", 0.9997, 0.6366, 0.7423], ["O", 0.4674, 0.9818, 0.6572], ["O", 0.498, 0.4881, 0.9558], ["O", 0.84, 0.4781, 0.7128], ["O", 0.6848, 0.1411, 0.903], ["O", 0.0201, 0.2889, 0.7036], ["O", 0.6541, 0.8752, 0.8302], ["Ho", 0.7074, 0.5344, 0.8043], ["Ho", 0.302, 0.3178, 0.9305], ["Ho", 0.0004, 0.407, 0.9335], ["O", 0.5405, 0.3393, 0.7159], ["O", 0.8379, 0.6417, 0.6517], ["O", 0.7436, 0.6984, 0.7035], ["Ho", 0.9597, 0.8197, 0.6781], ["Ho", 0.7023, 0.5031, 0.9312], ["O", 0.663, 0.3303, 0.96], ["O", 0.9831, 0.0139, 0.9581], ["O", 0.026, 0.3155, 0.8976], ["O", 0.346, 0.6775, 0.6577], ["O", 0.6279, 0.8665, 0.7121], ["Ho", 0.1644, 0.1711, 0.6809], ["Ho", 0.811, 0.0251, 0.935], ["O", 0.1283, 0.6053, 0.7734], ["O", 0.8187, 0.162, 0.8479], ["Ho", 0.5332, 0.6888, 0.6816], ["O", 0.67, 0.8391, 0.9575], ["O", 0.6204, 0.6318, 0.771], ["O", 0.5371, 0.3415, 0.7788], ["Ho", 0.5808, 0.9846, 0.7436], ["Ho", 0.0052, 0.6518, 0.8739], ["O", 0.9576, 0.9957, 0.7116], ["Ho", 0.3162, 0.8006, 0.9312], ["O", 0.6871, 0.8409, 0.6523], ["O", 0.1582, 0.3594, 0.9572], ["O", 0.1901, 0.3298, 0.6529], ["Ho", 0.691, 0.3262, 0.7479], ["Ho", 0.5325, 0.1531, 0.932], ["Ho", 0.6807, 0.5008, 0.682], ["O", 0.4612, 0.797, 0.7693], ["Ho", 0.0975, 0.467, 0.8091], ["O", 0.254, 0.0522, 0.7921], ["O", 0.3667, 0.4783, 0.8968], ["O", 0.8422, 0.662, 0.9584], ["Ho", 0.2044, 0.9955, 0.7451], ["Ho", 0.5221, 0.6702, 0.928], ["O", 0.4865, 0.062, 0.851], ["O", 0.3885, 0.9943, 0.7213], ["O", 0.3739, 0.5271, 0.714], ["O", 0.6936, 0.1723, 0.7128], ["Ho", 0.436, 0.4146, 0.747], ["O", 0.0046, 0.0402, 0.8254], ["O", 0.3118, 0.1552, 0.959], ["O", 0.5773, 0.5908, 0.8349], ["O", 0.3307, 0.1586, 0.6591], ["O", 0.2192, 0.1978, 0.7353], ["O", 0.14, 0.8337, 0.6533], ["O", 0.4958, 0.3033, 0.9053], ["Ho", 0.274, 0.8238, 0.6844], ["O", 0.5244, 0.5183, 0.6558], ["O", 0.0088, 0.2522, 0.7869], ["O", 0.324, 0.9872, 0.9126], ["O", 0.8706, 0.7016, 0.8363], ["Ho", 0.485, 0.6842, 0.8072], ["O", 0.9857, 0.8269, 0.7658], ["Ho", 0.5031, 0.1547, 0.6848], ["Ho", 0.3022, 0.0618, 0.8716], ["Ho", 0.7785, 0.8084, 0.7443], ["O", 0.3552, 0.239, 0.8398], ["O", 0.994, 0.4898, 0.8486], ["Ho", 0.2045, 0.2394, 0.8079], ["O", 0.183, 0.6358, 0.713], ["O", 0.163, 0.819, 0.9598], ["O", 0.8232, 0.1656, 0.6523], ["O", 0.9945, 0.0104, 0.6544], ["O", 0.7965, 0.0054, 0.7596], ["O", 0.1013, 0.8298, 0.7121], ["O", 0.4765, 0.8004, 0.8996], ["Ho", 0.1395, 0.9785, 0.9374], ["Ho", 0.0524, 0.8806, 0.8137], ["O", 0.6514, 0.368, 0.8392], ["Ho", 0.4915, 0.1756, 0.8115], ["Ho", 0.7989, 0.0811, 0.8043], ["O", 0.6444, 0.1418, 0.7815], ["O", 0.8542, 0.2116, 0.9591]]}, "definitions": "The barrier for holes is the channel's valence edge less the insulator's, and that for electrons is the insulator's conduction edge less the channel's. By our own rule, the glass's valence edge passes over one filled level for every 20 anions, which in oxides usually puts it 0.2 to 0.7 eV under the highest, and with nitrogen can put it further. Its conduction edge passes over up to as many empty levels that are spread over fewer than ten atoms.", "run_times": ["r²SCAN and HSE06 on the channel's crystal in our DFT code (4 atoms): 11 s on 16 vCPUs (Intel Xeon).", "melt, quench and vibrations of the glass with PET-MAD, 6 runs (95 atoms): 888 to 1,069 s each on 4 vCPUs (Intel Xeon).", "r²SCAN relaxation of the glass in our DFT code, 6 runs (95 atoms): 86 to 418 s each on 16 vCPUs (AMD EPYC).", "levels of the glass in our DFT code, once with HSE06 and twice with dielectric-dependent PBE0, 6 runs (95 atoms): 182 to 625 s each on 16 vCPUs (AMD EPYC, Intel Xeon).", "melt and quench of the insulator on the channel with PET-MAD, 10 runs (277 atoms): 748 to 1,591 s each on 16 vCPUs (AMD EPYC, Intel Xeon).", "r²SCAN relaxation of the stack in our DFT code, 10 runs (367 atoms): 427 to 1,681 s each on 16 vCPUs (Intel Xeon)."]}